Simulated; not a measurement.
{"formula": "MnRuSi", "space_group": "Pnma", "property": "altermagnetism and spin splitting", "method": {"name": "r²SCAN", "program": "dft", "known_error": "Its classing of a given order agreed with a second analysis for all 137 antiferromagnets in our tests, so it is as sure as the calculated order and structure."}, "notes": ["These values belong to the calculated collinear order, which may well not be the real one, and another order would have others.", "In the calculated order, spins are opposed in all of the Mn–Mn pairs at 3.21 Å and in none at 3.24 Å. The real crystal's pattern can be another.", "The remaining notes are on the crystal's structure and ground state.", "r²SCAN can give a metal moments that are too large, or that the real one lacks, and can choose the wrong order.", "r²SCAN's large moments on Mn made several metals' volumes over 5% too large in our tests."], "caution": "The crystal's structure or ground state is in some doubt; see the notes after the results.", "values": {"is_altermagnet": false, "largest_spin_moment_within_a_sphere_μB": 3.78, "best_other_order_less_best_altermagnet_meV_per_magnetic_atom": -56}, "structure": {"cell": {"a": 6.189, "b": 3.89, "c": 6.983}, "sites": [["Mn", "4c", 0.0217, 0.25, 0.1822], ["Ru", "4c", 0.1619, 0.25, 0.562], ["Si", "4c", 0.2813, 0.25, 0.8816]], "relaxed_in": "r²SCAN", "starting_structure": "a calculated one from the Alexandria database"}, "ground_state": {"method": "r²SCAN", "program": "dft", "energy_above_hull_meV_per_atom": 0, "magnetic_order": "antiferromagnetic"}, "notes_on_the_results": {"notes": ["It isn't an altermagnet, since an inversion takes one spin's atoms to the other's, which makes the two spins' bands the same at every k-point. Of the orders that were searched, the best altermagnet lies 56 meV per Mn higher. That compares the best order of each sort on the structure and k-points of the search's rougher runs, and so leaves out what each gains by relaxing.", "The remaining notes are on the crystal's structure and ground state.", "The crystal's relaxation moved far from the starting structure."]}}